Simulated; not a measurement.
{"film": "amorphous In–Zn oxide (In:Zn = 1:2)", "defect": "an added O₂ molecule", "series": "O₂ molecules in amorphous In–Zn oxide (In:Zn = 1:2), from site to site", "method": "Plane-wave PAW DFT in our DFT code, at the one k-point (¼, ¼, ¼) and at the film's own fixed lattice. r²SCAN found the structures, with the middle of a smooth cutoff at 330 eV in the searches and then at 540 eV. HSE06, DD-PBE0 and HISS are single points at those structures, at 510 eV. DD-PBE0 has 1/ε∞ = 0.249 of exact exchange, by the film's calculated ε∞, and HISS is a double range-separated hybrid. An even number of electrons was relaxed without spin, and then tested for a lower magnetic state in r²SCAN, but not in the hybrids. \"HSE06, relaxed\" is no single point, but has each structure converged again in HSE06. At each charge DFT relaxed starting structures about the site. Where a first round of those gave a form of the wanted sort, with an even number of electrons, a learned potential proposed more. The lowest form of that sort was taken, which needn't be the lowest in the cell. Where hops were searched, it then settled, step by step, into any lower minimum that it reaches with its charge kept, either over less than 0.2 eV or, if that minimum is no hop away, by a way no higher than its lowest hop. The film wasn't annealed about it. The two added O stay bonded: as a molecule at 0, a superoxide at −1 and a peroxide at −2. Unlike other even forms, the molecule was relaxed with spin, as a triplet, and has to keep at least 1.4 of its spin of 2 on its own atoms. Two separate added O may lie lower, and so may the charge −4, as two oxide ions. The first starts lay within about 3.5 Å of the chosen O, and were followed wherever they relaxed to. No dispersion correction was added, which would lower a molecule's energy in the film. Its turning and rattling are treated as harmonic vibrations, which is crude in a wide void. A hop moves the defect by over 1.5 Å, or changes which anions are bonded to each other. It keeps its charge all the way, and in r²SCAN has a barrier back of at least 0.15 eV. Ways on which the charge leaves for a band weren't aimed at, and don't count. A hop may only cross the void that it's in, and leaving that can take several times as much, so the lowest doesn't show how mobile it is. It starts beside its cell's widest void, so the barriers to leaving that are probably higher than those between narrower places. Only the triplet's moves to other voids were aimed at, and at most sites only to those in which the molecule has at least 1.6 of its spin. That shuts out narrow voids, and any where it shares its spin with the film's O. A way counts if it keeps 1.4 at every minimum, though it may have less at a saddle. Splitting, or bonding to the film's O as a singlet, may be easier. A hop's barrier is r²SCAN's highest saddle over the start, with no zero-point energy or correction for images. Where it has several, those within 0.1 eV of that one were tested too, and some lower ones, as where its prefactor is large. Its rate adds the waiting time over any of them that lengthens the wait by a quarter or more in some method. An untested one may still be the slowest. A rate is along that one way, and counts no time in any minimum but the start. A hop's end may fall further. A single hop may be undone, so these aren't the activation energies of diffusion. Climbing-image nudged elastic bands (NEBs) ran towards the likeliest neighbouring minima. A saddle was sought at each hump, and any that converged was relaxed down both sides, until saddles, or NEBs with no hump, joined the two ends, or a few rounds had run. The lowest hops found are given, with each sort of end in turn. Rates are from harmonic transition-state theory with quantum modes and no thermal expansion, times Skodje and Truhlar's tunnelling factor for a parabolic barrier. A prefactor is one saddle's rate divided by exp(−barrier/kT), so it includes the zero-point energy, which the barrier leaves out. Every method's rate has r²SCAN's prefactor, in which any other mode within 15 cm⁻¹ of zero counts as 15. The modes are the whole cell's, at the lower cutoff. Structures and charges are r²SCAN's. A way that was still unjoined after a few rounds of NEBs was dropped, unless those put it under every joined hop, in which case more were run. In, Ga and Zn count as bonded to O, F or N within 2.65, 2.35 and 2.5 Å, and to Cl within 0.35 more. Two anions are bonded within 2.1 Å, or 2.3 with Cl. A metal's count of O leaves out an added O₂. Its bond to O is broken or made if it passes that length by 0.15 Å on both sides.", "film's_making": "The film is modelled by 7 cubic, periodic and stoichiometric cells of 156 atoms, with no surface and no hydrogen of their own. A learned potential cooled each from a melt, at 10 K/ps from 1,900 to 700 K, at no pressure. 1 more of this film's cells was dropped for beginning to crystallise. r²SCAN relaxed the cells to zero pressure, though a cube keeps a shear stress of about 1 GPa, and aged them: it put a vacancy (neutral, and +2) or a proton at each O, or a hydride beside each metal atom, relaxed, undid that and relaxed again, and kept any form that was over 0.04 eV lower with no O–O or metal–metal bond. A wider search can still find lower ones. A sputtered or ALD film isn't made so, and its structure may differ.", "known_errors": "At 14 sites of seven such defects in two compositions, r²SCAN's search was repeated with about twice the starts and paths. Two, of F and Cl in an O's place, found lower starts and hadn't ended. Of the others' 14 lowest barriers, eight stayed within 0.05 eV, and six fell, by 3 to 23%, so a lower hop is often missed. Converged again in cells four times as large, in r²SCAN at the lower cutoff, 13 barriers moved by 0.06 eV (root mean square; 4% of their mean), and one of them by about 20%. Another, which moves 26 atoms, didn't converge there. At the same structures, 94 r²SCAN barriers, none of them O₂'s, differed in VASP by 0.05 eV (root mean square; 4% of their mean), and the oxide ion's by 9%. Against the RPA at the same structures, 131 barriers of F, Cl, N₂ and the oxide ion differed by 8% in r²SCAN, 4% in HSE06, 5% in DD-PBE0 and 14% in HISS (root mean squares, over their mean of 1.3 eV). These defects' prefactors weren't tested, and nor was the harmonic approximation.", "lab_check": "We know of no measured barrier or rate that is surely this defect's, so these values are unchecked.", "cell": {"atoms": "In24 Zn48 O84", "side_Å": 12.61, "film's_density_g/cm³": 6.17}, "site": "cell 6, site 150, an O that was chosen beside its cell's widest void", "charges": [{"charge": "0", "start": {"it_is": "a triplet O₂ molecule", "bonds": ["O–O at 1.217 Å"], "its_anions": [{"atom": "O", "its_metals_(and_how_many_O_each_has)": "In at 2.62 Å (5 O)", "Bader_charge_e": -0.12, "spin": 0.85}, {"atom": "O", "its_metals_(and_how_many_O_each_has)": "none", "Bader_charge_e": -0.04, "spin": 0.93}]}, "other_charges'_lowest_forms,_with_electrons_at_the_conduction_edge": {"−1": {"away_Å": 5.5, "over_this_start,_with_that_move_but_no_barrier_eV": {"r²SCAN": -0.46, "HSE06": -0.66, "DD-PBE0": -0.97, "HISS": -1.16, "HSE06, relaxed": -0.69}}, "−2": {"away_Å": 5.4, "over_this_start,_with_that_move_but_no_barrier_eV": {"r²SCAN": -0.62, "HSE06": -1.03, "DD-PBE0": -1.64, "HISS": -1.92, "HSE06, relaxed": -1.08}}}, "search": "12 relaxations at neighbouring places, 6 NEBs and 8 saddles, some of which may be the same", "hops": [{"hop": "O₂ moves to another place", "its_move_Å": 3.81, "saddles_on_the_way": 1, "film's_change": {"furthest_move": "O by 3.85 Å", "move_over_0.5_Å": "3 O and 1 Zn", "bonds_broken": "1 Zn–O", "bonds_made": "1 In–O and 1 Zn–O"}, "saddle": {"its_unstable_mode_moves_most": "O", "bonds": ["O–O at 1.249 Å"], "its_anions": [{"atom": "O", "its_metals_(and_how_many_O_each_has)": "Zn at 2.20 Å (3 O)", "Bader_charge_e": -0.12, "spin": 0.85}, {"atom": "O", "its_metals_(and_how_many_O_each_has)": "Zn at 2.39 Å (4 O), In at 2.51 Å (5 O)", "Bader_charge_e": -0.21, "spin": 0.71}], "moving_O's_metals": "Zn at 2.39 Å (4 O), In at 2.51 Å (5 O)", "atoms_within_3.5_Å_of_the_moving_O_xyz": "O 0.00 0.00 0.00; O -0.67 -0.77 0.73; Zn -0.71 2.16 0.73; In -1.89 0.03 -1.65; O 1.53 -1.13 1.93; O -2.24 1.52 -0.24; O 0.87 2.65 -0.30; Zn 0.53 -2.57 1.09; O -1.93 -1.93 -0.89; Zn 1.01 0.67 2.82; O -0.73 1.49 2.60; O 0.84 -3.09 -0.68; In 3.23 -0.34 0.92; O -0.88 1.55 -2.92", "imaginary_wavenumber_cm⁻¹": 57}, "end": {"it_is": "a triplet O₂ molecule", "bonds": ["O–O at 1.232 Å"], "its_anions": [{"atom": "O", "its_metals_(and_how_many_O_each_has)": "Zn at 2.39 Å (4 O)", "Bader_charge_e": -0.19, "spin": 0.75}, {"atom": "O", "its_metals_(and_how_many_O_each_has)": "Zn at 2.25 Å (4 O)", "Bader_charge_e": -0.15, "spin": 0.8}]}, "end_over_the_start_eV": {"r²SCAN": 1.3, "HSE06": 1.56, "DD-PBE0": 1.56, "HISS": 1.67, "HSE06, relaxed": 1.52}, "barrier_eV": {"r²SCAN": 1.5, "HSE06": 1.71, "DD-PBE0": 1.72, "HISS": 1.86, "HSE06, relaxed": 1.63}, "barrier's_range_across_methods": {"eV": 0.36, "percent_of_their_mean": 21}, "zero-point_change_eV": 0.0, "rates": {"100 °C": {"prefactor_THz": 2.3, "log10_of_the_rate_per_second": {"r²SCAN": -7.9, "HSE06": -10.8, "DD-PBE0": -10.8, "HISS": -12.7, "HSE06, relaxed": -9.7}, "range_in_decades": 4.8}, "250 °C": {"prefactor_THz": 2.3, "log10_of_the_rate_per_second": {"r²SCAN": -2.1, "HSE06": -4.2, "DD-PBE0": -4.2, "HISS": -5.6, "HSE06, relaxed": -3.4}, "range_in_decades": 3.4}, "400 °C": {"prefactor_THz": 2.2, "log10_of_the_rate_per_second": {"r²SCAN": 1.1, "HSE06": -0.5, "DD-PBE0": -0.5, "HISS": -1.6, "HSE06, relaxed": 0.1}, "range_in_decades": 2.7}}}], "notes": ["The search also has a saddle that r²SCAN converged from a structure to which HSE06 had carried a higher one.", "In r²SCAN, HSE06, DD-PBE0, HISS and relaxed HSE06, another charge's lowest form lies under the top of every hop that was found, so it may sooner change its charge in a film that has free electrons. Doing so in place may take more."]}], "note_on_the_runs": "A run of rough relaxations has up to four, with the time of all and the steps of the longest.", "run_times": ["rough r²SCAN relaxations of a search, in our DFT code, 3 runs (158 atoms): 706 to 888 s each on 8 vCPUs (AMD EPYC).", "rough r²SCAN bands, with their saddles and descents, in our DFT code, 6 runs (158 atoms): 242 to 6,065 s each on 8 vCPUs (AMD EPYC, AMD EPYC 9755, Intel Xeon).", "r²SCAN saddle search and single point, in our DFT code, 2 runs (158 atoms): 589 to 839 s each on 16 vCPUs (Intel Xeon).", "HSE06 saddle search and single point, in our DFT code, 2 runs (158 atoms): 107 to 156 s each on one H100.", "a rough r²SCAN saddle and its descents, in our DFT code (158 atoms): 1,463 s on 8 vCPUs (Intel Xeon).", "single points in HSE06, DD-PBE0, HISS, with the search for lower states, in our DFT code, 2 runs (158 atoms): 270 to 316 s each on one H100.", "r²SCAN relaxation and single point, in our DFT code (158 atoms): 694 s on 16 vCPUs (Intel Xeon).", "HSE06 relaxation and single point, in our DFT code (158 atoms): 132 s on one H100.", "the whole cell's rough r²SCAN force constants, by finite differences, in our DFT code, 2 runs (158 atoms): 275 s each on one H100."]}